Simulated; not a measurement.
{"title": "F₂ breaking the last Si–O back bond of (*O)SiF₃, on amorphous SiO₂ with 4.1 F per nm² (after 2 HF), at site 1", "sort": "cleavage of the last back bond", "process": "chemical etching, by neutral molecules or atoms in a vacuum, with no ions, light or solvent", "equation": "(*O)SiF₃ + F₂(g) → *OF + SiF₄(g)", "notation": "A star marks an atom that is bound to the rest of the solid, a dot a dangling bond, and (g) one molecule or atom in the gas.", "surface": "amorphous SiO₂ with 4.1 F per nm². The surface had already been through (*O)₃SiF + HF(g) → (*O)₂SiF₂ + *OH. Then came (*O)₂SiF₂ + HF(g) → (*O)SiF₃ + *OH. Each earlier step gave the lowest such product that a search found, whatever its barrier. The values are those of this slab's site 1 alone, and a glass's other sites can differ widely, even with the same formula.", "molecules": ["F₂, fluorine"], "series": [{"series": "A molecule breaks one of a surface atom's bonds (the proton's relay: none; the surface: amorphous SiO₂ with 4.1 F per nm²; the site: 1; the bond: to *O (a back bond); the atom's end groups: F₃; the atom's bonds to the solid: 1; the earlier steps: 2 × HF)", "what_changes": "the etchant", "here": "F₂"}, {"series": "A molecule breaks one of a surface atom's bonds (the etchant: F₂; the proton's relay: none; the atom's end groups: F₃; the atom's bonds to the solid: 1; the earlier steps: 2 × HF; the kind of bond: one to the solid)", "what_changes": "the surface and its site", "here": "amorphous SiO₂ with 4.1 F per nm²; site 1; (*O)SiF₃; bond to *O (a back bond)"}, {"series": "A molecule breaks one of a surface atom's bonds (the etchant: F₂; the proton's relay: none; the surface: amorphous SiO₂ with 4.1 F per nm²; the site: 1; the atom's end groups at first: F; the kind of bond: one to the solid; the earlier steps' gas: HF)", "what_changes": "the number of earlier steps on that atom", "here": "2, (*O)SiF₃, bond to *O (a back bond)"}], "method": {"slab": "The slab was cut from a glass that the learned potential PET-MAD-S 1.6 quenched from the melt, and that r²SCAN+rVV10 relaxed to zero stress. Its lower part is held, and the cut bonds there are capped with H or OH. That potential chose which silanols to condense, and annealed the top, and r²SCAN+rVV10 then chose among several forms. F took the place of every silanol's OH, and one Si bears two. For this record DFT relaxed all but the 34 held atoms of the slab's 99 (Si₂₉H₈O₅₄F₈), in a periodic cell of 12.05 by 12.04 Å at 91° (1.45 nm²) that is 25 Å high. The cell's sides and the held atoms' places were set beforehand, with our DFT code, another plane-wave PAW code.", "dft": "Plane-wave PAW DFT in VASP 6.6.1, with a cutoff of 500 eV, the Γ point alone, Gaussian smearing of 0.01 eV and a dipole correction. Each gas is one molecule in a box, at the same cutoff. The PAW datasets are VASP's F_GW_new, H_GW, O_GW_new and Si, whose projectors are applied in real space on slabs. Structures were converged on r²SCAN+rVV10's own forces, to 0.03 eV/Å unless a doubt says otherwise, by our optimiser, in which a learned potential only chooses the next point. Each energy is then a single point from a fresh start, with its total moment held at a whole number. Where a closed shell on a slab had orbitals that polarise easily, or a narrow gap, a start with opposed moments was tried too, and a triplet if that won, if the gap was narrow or, in r²SCAN+rVV10, if one atom had filled and empty levels close together. A molecule with a small gap was tried at other total moments. Other methods began from r²SCAN+rVV10's moments, and on a slab kept an open shell's total. The lowest state is given, and that search can miss a lower one. The values in HSE06-D3(BJ), rev-vdW-DF2 and RPBE are such single points on r²SCAN+rVV10's structures, and not those methods' own minima or saddles. RPBE has no dispersion term, so can put a state that dispersion binds, as it does a large adsorbed molecule, far too high. Short launches in RPBE start each run, seed its spins, and print the charges of r²SCAN+rVV10's orbitals, which they then hold still. Their energies and forces, of which VASP can warn, aren't used. HSE06's exact exchange is on VASP's coarser grid (PRECFOCK = Fast), which by an estimate puts about 1% of such cases off by 0.02 to 0.05 eV, or over 10% of a small value.", "search": "Paths were searched with the potential PET-MAD (PET-MAD-S 1.6, learned from r²SCAN without spin), with D3(BJ) added. From 1 choice of reacting atoms it relaxed 80 poses with the bonds half made, tried to climb from 3 of them to saddles, and drove the bonds from 26 other starts, and found 0 paths. 2 of the lowest paths were then tried in DFT. A path, or another reaction altogether, may exist. Beside those counts, a second search from 22 new starts, with another learned potential, offered DFT two further paths. Paths that begin after some other reaction were refused. The lowest product was also sought by a second search, from new starts. A further try sought open lines along which to lead the etchant to the bond, but none looked promising in PET-MAD, so DFT followed none.", "zero_point_terms": "They are harmonic, from the vibrations of 8 atoms at and around the reacting bonds, with all the others held. DFT's are from central differences of 0.03 Å, which soften the turning of an X–H, so that a free H₂'s or HF's reads up to about 200i cm⁻¹. "}, "known_errors": ["Where 17 saddles from the same search were set against experiments, mostly for small molecules on silicon and metals, r²SCAN+rVV10's energy from the gas was off by 0.38 eV on average (70% of their mean size), and too low in 16. Against seven measured activation energies of eliminations from silanes, halodisilanes and germanes in the gas, r²SCAN+rVV10 with zero-point terms was off by 0.18 eV on average (8%), and missed our mark on the changes between like reactions (0.28 eV off, or about 100% of their mean size). On those molecules ωB97M-V (7%) and CCSD(T) (5%) met our marks. The highest step of one atom's removal didn't predict the measured activation energies of eight whole etches of Si and SiO₂, and missed our mark. Three of those, all by halogens or their atoms, had a stage for which no path to a stable product was found, and the other five were off by 0.8 eV on average (about 80%). These checks, and any counts of repeated searches, are from calculations in our DFT code, another code. The quickest 26 of 28 steps that were searched afresh in both codes had the same sort of outcome, though in one a search found only a part of the path. Their r²SCAN+rVV10 barriers and other energies differed by a mean 0.018 eV (under 2%), and by at most 0.05 eV but for two reaction energies (0.13 and 0.28 eV), whose searches probably found different products. The other 2 weren't compared.", "In a random 44 steps with a whole barrier, a harder search from another seed moved that by a mean 0.04 eV (3%), and lowered no highest saddle by over 0.05 eV, but in two it found only a barrier 0.3 or 0.5 eV (5 or 48%) higher. Of eight with a partial or stray path, it lowered one by 1.05 eV (75% of those barriers' mean). Of 11 with no barrier, it gave a saddle in one. ", "Energies are electronic ones, extrapolated to no smearing, with no zero-point, thermal or entropy terms and no spin–orbit coupling. They hold for this slab and coverage, and the slab's size wasn't varied for this case.", "A surface that earlier steps prepared may not be in its lowest form. "], "doubts": ["In this step both of the molecule's halves form new bonds. A step in which one atom is taken and the rest escapes as a radical wasn't searched, and may be easier."], "reacting_bonds": {"mechanism_searched": "The reacting Si atom gains F, and the O atom from which it parts gains F.", "where_the_product's_search_began": "directly", "bonds_to_form": ["Si74–F100", "O63–F101"], "bonds_to_break": ["F100–F101", "Si74–O63"]}, "outcome": "No path for this step was found, so the barrier is unknown. The search ended thus: “It reacted in another way first.” The product is the lowest that a separate search with the potential found, relaxed by DFT.", "values": [{"quantity": "barrier", "definition": "No path was found.", "eV": null}, {"quantity": "adsorption energy", "definition": "The energy of the adsorbed complex less that of the reactants apart. It's negative where the gas binds, before it reacts. Only places near the reacting sites were searched.", "eV": {"r²SCAN+rVV10": -0.2, "HSE06-D3(BJ)": -0.05, "rev-vdW-DF2": -0.13, "RPBE": 0.22}, "agreement": "The slab's 3 methods with dispersion agree on the sign, and span 0.15 eV, or 75% of r²SCAN+rVV10's value. RPBE, without dispersion, has the opposite sign to r²SCAN+rVV10.", "zero_point_term_to_add_eV": {"r²SCAN+rVV10": 0.02}}, {"quantity": "reaction energy", "definition": "The energy of the products apart less that of the reactants apart. It's negative where the step releases energy.", "eV": {"r²SCAN+rVV10": -0.95, "HSE06-D3(BJ)": -0.81, "rev-vdW-DF2": -0.99, "RPBE": -1.41}, "agreement": "The slab's 3 methods with dispersion agree on the sign, and span 0.18 eV, or 19% of r²SCAN+rVV10's value. RPBE, without dispersion, has the same sign as r²SCAN+rVV10.", "zero_point_term_to_add_eV": {"r²SCAN+rVV10": 0.01}}], "states": {"about": "All of these are r²SCAN+rVV10's, unless a key names another method. An atom's number is its place in the cell, and a bonded neighbour is any atom within about 1.3 times the sum of the covalent radii, which at a saddle can be a mere contact. Energies count from the surface before the step, with any arriving gas far away. A slab's gap and edges are those of the whole thin slab at its k-points, surface states and underside included, so they aren't the material's own. Where a molecule has no bound empty level, its LUMO is a state of its box. The dipole is the whole cell's, and is positive where its positive end is on top. Bader's charges are from VASP's smooth valence density, in basins that critic2 found, and in tests lay up to 0.23 e from those of our DFT code (about 6% of Si's, and 10% of H's). ", "in_order": [{"state": "the surface before the step", "is": "a minimum", "lengths_Å": {"Si74–O63": 1.6}, "bonded_neighbours_Å": {"O63": "Si74 1.60, Si48 1.61", "Si74": "F98 1.56, F96 1.57, F94 1.57, O63 1.60"}, "bader_charges_e": {"O63": -1.62, "Si74": 3.29}, "gap_eV": {"r²SCAN+rVV10": 6.56, "HSE06-D3(BJ)": 7.71}, "band_edges_from_the_vacuum_eV": {"r²SCAN+rVV10": {"highest_filled": -8.7, "lowest_empty": -2.14}, "HSE06-D3(BJ)": {"highest_filled": -9.67, "lowest_empty": -1.96}}, "dipole_e_Å": -0.75, "angles_deg": {"Si74–O63–Si48": 145}}, {"state": "the arriving gas", "is": "a molecule of F₂", "lengths_Å": {"F100–F101": 1.4}, "bonded_neighbours_Å": {"F100": "F101 1.40", "F101": "F100 1.40"}, "bader_charges_e": {"F100": 0.0, "F101": 0.0}, "homo_lumo_gap_eV": {"r²SCAN+rVV10": 4.66, "HSE06-D3(BJ)": 7.13}}, {"state": "the adsorbed complex", "is": "a minimum off the path, the lowest that was found with the gas whole, which may lie at another site", "energy_eV": -0.2, "lengths_Å": {"F100–F101": 1.41, "F100–Si45": 3.02, "F100–O55": 2.58}, "bonded_neighbours_Å": {"Si45": "O59 1.61, O55 1.62, O38 1.64, O32 1.65", "O55": "Si45 1.62, Si46 1.63", "F100": "F101 1.41", "F101": "F100 1.41"}, "bader_charges_e": {"Si45": 3.24, "O55": -1.61, "F100": -0.02, "F101": 0.0, "sum over the atoms from the gas": -0.03}, "gap_eV": {"r²SCAN+rVV10": 3.31, "HSE06-D3(BJ)": 5.33}, "dipole_e_Å": -0.74}, {"state": "the surface after the step", "is": "a minimum", "lengths_Å": {"O63–F101": 1.45}, "bonded_neighbours_Å": {"O63": "F101 1.45, Si48 1.67", "F101": "O63 1.45"}, "bader_charges_e": {"O63": -0.64, "F101": -0.19}, "gap_eV": {"r²SCAN+rVV10": 4.57, "HSE06-D3(BJ)": 6.58}, "band_edges_from_the_vacuum_eV": {"r²SCAN+rVV10": {"highest_filled": -8.6, "lowest_empty": -4.03}, "HSE06-D3(BJ)": {"highest_filled": -9.72, "lowest_empty": -3.14}}, "dipole_e_Å": -0.8}, {"state": "the leaving gas", "is": "a molecule of SiF₄", "lengths_Å": {"Si74–F100": 1.56}, "bonded_neighbours_Å": {"Si74": "F98 1.56, F96 1.56, F94 1.56, F100 1.56", "F100": "Si74 1.56"}, "bader_charges_e": {"Si74": 3.3, "F100": -0.82}, "homo_lumo_gap_eV": {"r²SCAN+rVV10": 10.5, "HSE06-D3(BJ)": 11.51}}]}, "structures": {"about": "Positions in Å of the reacting groups and the atoms that hold them, with the vacuum along +z. The minima and saddles are r²SCAN+rVV10's. The slab is periodic in its plane, so two bonded atoms may be printed a cell apart.", "the surface before the step": "Si48 7.52 2.56 11.96; O63 6.77 3.26 13.20; Si74 5.41 3.32 14.04; F94 4.49 2.10 13.68; F96 4.63 4.62 13.65; F98 5.68 3.37 15.57", "the surface after the step": "Si48 7.54 2.55 11.92; O63 6.81 3.36 13.19; F101 5.46 2.85 13.13"}, "notes_on_the_results": {"doubts": ["This is one patch of 1.5 nm² of one glass, whose sites differ from each other and from other patches'. It has strained small rings, and hollows about 5 Å deep. Its highest filled level lies at its back."]}, "run_times": ["search for the lowest product with the learned potential PET-MAD and D3(BJ), 3 runs (97 to 101 atoms): 254 to 794 s each on 16 vCPUs (AMD EPYC).", "relaxations with the learned potential PET-MAD and D3(BJ) (99 atoms): 539 s on 8 vCPUs (AMD EPYC).", "search for the step's paths with the learned potential PET-MAD and D3(BJ), 2 runs (101 atoms): 2,032 to 5,575 s each on 16 vCPUs (Intel Xeon).", "starts for a second search with the learned potential PET-MAD and D3(BJ), 2 runs (101 atoms): 263 to 477 s each on 8 vCPUs (Intel Xeon).", "searches for saddles and their ends with a learned potential, and not DFT, 2 runs (101 atoms): 96 to 145 s each on one shared H100.", "single points on a second search's paths with the learned potential PET-MAD and D3(BJ) (101 atoms): 171 s on 4 vCPUs (Intel Xeon).", "first guesses at the step's saddles with the learned potential PET-MAD and D3(BJ) (101 atoms): 360 s on 16 vCPUs (Intel Xeon).", "relaxations with a learned potential, and not DFT (96 atoms): 19 s on one shared H100.", "checks of the proposed structures with the learned potential PET-MAD and D3(BJ) (101 atoms): 50 s on 8 vCPUs (Intel Xeon).", "single points of a molecule or a capped cluster in HSE06-D3(BJ), ωB97M-V, r²SCAN+rVV10, in a triple-zeta basis, in PySCF, 5 runs (2 to 17 atoms): 13 to 412 s each on 8 vCPUs (AMD EPYC, Intel Xeon).", "CCSD(T) of a molecule or a capped cluster in a triple-zeta basis, with MP2 in a quadruple-zeta one, in PySCF, 4 runs (15 to 17 atoms): 489 to 1,767 s each on 16 vCPUs (AMD EPYC).", "CCSD(T) of a molecule or a capped cluster in a triple-zeta basis, with MP2 in a quadruple-zeta one, in PySCF (2 atoms): 7 s on 8 vCPUs (AMD EPYC).", "search for open lines to the bond with the learned potential PET-MAD and D3(BJ) (101 atoms): 867 s on 16 vCPUs (AMD EPYC)."]}